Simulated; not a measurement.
{"material": "amorphous C₈₄H₁₆ at 2.822 g/cm³", "nominal_atomic_percent": {"C": 84.0, "H": 16.0}, "how_its_cells_were_made": "Learned potentials (NEPs) cooled 6 melts of about 112 atoms (starting temperature 4000 K) at 35 to 560 K/ps, at the stated density. Of several coolings of each, the amorphous one of lowest energy was annealed by the learned potential PET-MAD. The amorphous ones were 6 from NEP89. VASP, in r²SCAN+rVV10 without spin, then relaxed each glass's atoms at 0 K. Springs hindered gas molecules from forming while it was hot. The density is an input. So fast a quench leaves far more dangling bonds than a real film has, and the composition may really crystallise or unmix.", "cell": "Number 2 of 6. One cell's values scatter about the glass's.", "atoms_in_the_cell": {"C": 94, "H": 18}, "structure": {"method": "A learned potential's quench, last relaxed in r²SCAN+rVV10 by our DFT code.", "cubic_cell_side_angstrom": 8.772, "positions_angstrom": {"C": [[5.91, 4.12, 4.89], [3.36, 3.01, 2.99], [6.86, 6.14, 6.21], [7.17, 1.33, 3.09], [7.6, 7.16, 3.14], [0.68, 0.87, 4.44], [3.52, 8.52, 3.18], [2.17, 2.48, 1.18], [6.04, 2.35, 0.81], [6.02, 0.36, 2.84], [2.36, 7.75, 7.92], [7.92, 6.01, 8.47], [7.86, 5.51, 7.07], [5.81, 0.0, 1.42], [6.46, 0.4, 7.73], [3.09, 6.73, 5.72], [5.04, 8.2, 5.82], [3.52, 3.32, 1.37], [3.27, 2.9, 7.16], [7.34, 1.68, 4.39], [8.08, 7.52, 8.51], [3.07, 6.08, 2.2], [1.04, 5.1, 3.02], [2.24, 6.38, 4.68], [5.12, 6.03, 4.49], [7.5, 8.19, 7.44], [8.45, 7.25, 2.09], [2.48, 5.29, 7.57], [5.83, 3.74, 6.35], [4.9, 7.76, 1.3], [4.71, 2.94, 0.35], [0.34, 7.6, 5.78], [1.9, 1.12, 0.3], [1.95, 2.49, 2.73], [6.73, 0.95, 5.38], [6.39, 7.87, 3.59], [8.67, 5.18, 0.72], [2.32, 5.18, 0.3], [5.09, 8.47, 7.34], [1.95, 6.35, 1.18], [0.82, 2.97, 0.69], [2.58, 0.45, 7.73], [2.58, 6.71, 7.09], [8.65, 3.09, 1.9], [5.28, 6.69, 3.2], [5.05, 4.69, 7.24], [2.09, 0.89, 6.41], [4.94, 5.35, 0.9], [5.75, 5.56, 2.2], [6.44, 8.3, 5.15], [4.11, 7.28, 2.49], [6.54, 5.53, 4.84], [0.99, 4.33, 0.1], [4.08, 0.7, 7.96], [1.14, 0.18, 5.65], [1.37, 1.2, 3.18], [2.02, 8.75, 1.18], [6.79, 3.59, 0.32], [0.37, 3.35, 4.41], [8.11, 0.89, 0.87], [0.6, 6.02, 1.79], [5.13, 7.09, 7.86], [4.93, 6.75, 0.33], [0.88, 6.66, 4.77], [4.59, 0.81, 3.18], [7.68, 4.2, 1.42], [3.47, 4.3, 3.73], [1.16, 4.4, 7.38], [8.67, 2.1, 4.9], [4.63, 4.64, 4.32], [6.94, 5.0, 2.46], [7.53, 5.75, 3.7], [5.58, 2.41, 6.86], [8.23, 1.63, 2.17], [0.05, 4.77, 6.54], [5.39, 6.12, 6.82], [5.43, 4.28, 8.72], [0.44, 1.62, 0.0], [3.57, 4.38, 6.96], [0.82, 3.56, 3.0], [2.1, 7.6, 0.51], [4.44, 2.12, 3.33], [0.2, 4.45, 5.13], [4.57, 6.75, 5.65], [6.55, 0.92, 0.43], [0.17, 5.54, 4.16], [2.07, 0.02, 2.62], [2.64, 2.12, 6.04], [3.5, 4.88, 1.22], [6.44, 1.4, 6.68], [8.31, 8.15, 0.95], [7.49, 7.59, 6.06], [2.5, 5.46, 3.46], [4.43, 2.19, 7.79]], "H": [[3.45, 4.55, 5.9], [8.62, 2.15, 5.98], [2.58, 2.84, 7.98], [4.41, 0.16, 5.34], [1.54, 7.92, 3.01], [0.65, 7.2, 6.74], [1.44, 3.44, 6.99], [6.86, 3.87, 6.63], [3.3, 8.3, 4.21], [2.48, 2.58, 5.09], [0.22, 1.63, 7.71], [7.43, 3.39, 8.24], [6.49, 3.37, 4.36], [4.16, 0.52, 0.24], [5.36, 2.66, 3.39], [8.75, 0.14, 4.05], [6.08, 2.4, 1.88], [6.9, 5.99, 0.06]]}}, "density": {"method": "It's an input.", "g_per_cm3": 2.82}, "pressure": {"method": "The static pressure at that density, in r²SCAN+rVV10 by our DFT code.", "known_error": "It was within 1.5 GPa of VASP's in 19 films. It depends on the quench, and isn't a prediction of a deposited film's stress.", "caution": "Some of these results are doubtful; see the notes after them.", "gpa": 13.3, "notes_on_the_results": {"caution": ["At this density the quenched network is strongly compressed, so the values below aren't those of a film that is free of stress."]}}, "thermal_conductivity": {"method": "Calculated by the harmonic theory of Allen and Feldman, in r²SCAN+rVV10 without spin, by our plane-wave PAW DFT code. That relaxed the cell's atoms again at its volume, to 0.003 eV/Å, and found its force constants by perturbation theory, at 500 eV and the k-point (¼, ¼, ¼). They were interpolated to 4×4×4 wavevectors. The long-ranged forces of the Born charges are left out in this cell, where the filled and empty levels at that k-point, which may be a defect's, lie within 0.5 eV, and the levels there are smeared by 0.05 eV. A mode's diffusivity sums its couplings to the others by the heat flux, and we gave that sum's delta function a Gaussian's standard deviation of 3 meV, which is four spacings of the lower half of the modes. The modes have Bose–Einstein statistics, and the structure is frozen at every temperature. Anharmonicity, the long free paths of sound waves, any electrons' heat and a film's interfaces are left out.", "known_error": "It failed its check, and can read far too low. For 17 films of silicon nitride, silicon and carbon at room temperature, it gave a median 0.7 of the measured value, and 0.4 to 1.0 for eight in ten. It told them apart no better than one constant does. Hydrogenated silicon came out at a third of the measured value, and a bulk diamond-like carbon at under a tenth. Three carbon films read 0.8 to 1.5 at room temperature, and 0.4 to 0.9 at 100 K.", "cautions": ["Some of these results are doubtful; see the notes after them."], "at_300_k_w_per_m_k": 1.96, "along_x_y_and_z_at_300_k_w_per_m_k": [1.63, 2.22, 2.02], "by_temperature_w_per_m_k": {"100 K": 0.426, "150 K": 0.827, "200 K": 1.24, "250 K": 1.62, "300 K": 1.96, "400 K": 2.47, "500 K": 2.81, "600 K": 3.05}, "notes_on_the_results": {"cautions": ["In this cell, halving or doubling the Gaussian changes the value at 300 K by 13%.", "In this cell, halving or doubling the Gaussian changes the value at 100 K by 40%."]}}, "run_times": ["r²SCAN+rVV10 relaxation, perturbation theory and Allen–Feldman sums in our DFT code (112 atoms): 366 s on 16 vCPUs (AMD EPYC)."]}